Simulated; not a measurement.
{"title": "Next cycle's ligand exchange, on α-cristobalite SiO₂(101) with 4.9 single silanols per nm²: first AlMe₃ monomer binds at O–H and loses Me as CH₄; then H₂O replaces the grafted group's Me with OH, releasing CH₄ (twice); and in this step TiCl₄ binds at the grafted group's O–H and loses Cl as HCl", "sort": "next cycle's ligand exchange", "process": "Steps of this sort occur in a precursor's half-cycle of atomic layer deposition. These molecules and this surface are one of many combinations that were calculated for comparison, and need not be a working process.", "equation": "Al–O–H* + TiCl₄ → Al–O–TiCl₃* + HCl", "notation": "A star marks what is bound to the surface. The atoms before a grafted atom count the surface's hydrogens that its ligands have taken, and it may be bonded to more. Me is methyl.", "surface": "α-cristobalite SiO₂(101) with 4.9 single silanols per nm², carrying the product of O–H* + AlMe₃ → O–AlMe₂* + CH₄, and then of O–AlMe₂* + H₂O → O–AlMe(OH)* + CH₄, and then of O–AlMe(OH)* + H₂O → O–Al(OH)₂* + CH₄. Its Al atom is bonded to one O and one OH of the face's own", "molecules": ["AlMe₃, trimethylaluminium (TMA)", "H₂O, water", "TiCl₄, titanium tetrachloride", "HCl, hydrogen chloride"], "series": [{"series": "on α-cristobalite SiO₂(101) with 4.9 single silanols per nm²: first AlMe₃ monomer binds at O–H and loses Me as CH₄; then H₂O replaces the grafted group's Me with OH, releasing CH₄ (twice); and in this step MCl₄ binds at the grafted group's O–H and loses Cl as HCl", "what_changes": "the central atom M", "here": "Ti"}, {"series": "on α-cristobalite SiO₂(101) with 4.9 single silanols per nm²: first AlMe₃ monomer binds at O–H and loses Me as CH₄; then H₂O replaces the grafted group's Me with OH, releasing CH₄ (twice); and in this step TiL₄ binds at the grafted group's O–H and loses L as HL", "what_changes": "the ligand L", "here": "Cl"}, {"series": "on α-cristobalite SiO₂(101) with 4.9 single silanols per nm², at a grafted M–OH: TiCl₄ binds at O–H and loses Cl as HCl", "what_changes": "the hydroxide or amide that is grafted beneath", "here": "Al(OH)₂"}], "method": {"slab": "The slab was cut from the bulk crystal, with two sheets of tetrahedra. Its lowest layers are held at the bulk's places, and their cut bonds are capped with H. Its top was annealed with the learned potential PET-MAD-S 1.6, and r²SCAN+rVV10 then chose among several forms. The cell has r²SCAN+rVV10's own lattice constants. For this record DFT relaxed all but the 40 held atoms of the slab's 116 (AlSi₃₂H₁₇O₆₆), in a periodic cell of 12.86 by 12.86 Å at 99° (1.63 nm²) that is 27.5 Å high. Any DFT that went into making the slab beforehand, as for its lattice constants, was done in our DFT code, another plane-wave PAW code.", "dft": "Plane-wave PAW DFT in VASP 6.6.1, with a cutoff of 500 eV, the Γ point alone, Gaussian smearing of 0.01 eV and a dipole correction. Each gas is one molecule in a box, at the same cutoff. The PAW datasets are VASP's Al, Cl_h, H_GW, O_GW_new, Si and Ti_sv_GW, whose projectors are applied in real space on slabs. Structures were converged on r²SCAN+rVV10's own forces, to 0.03 eV/Å unless a doubt says otherwise, by our optimiser, in which a learned potential only chooses the next point. Each energy is then a single point from a fresh start, with its total moment held at a whole number. Where a closed shell on a slab had orbitals that polarise easily, or a narrow gap, a start with opposed moments was tried too, and a triplet if that won, if the gap was narrow or, in r²SCAN+rVV10, if one atom had filled and empty levels close together. A molecule with a small gap was tried at other total moments. Other methods began from r²SCAN+rVV10's moments, and on a slab kept an open shell's total. The lowest state is given, and that search can miss a lower one. The values in HSE06-D3(BJ), rev-vdW-DF2 and RPBE are such single points on r²SCAN+rVV10's structures, and not those methods' own minima or saddles. RPBE has no dispersion term, so can put a state that dispersion binds, as it does a large adsorbed molecule, far too high. Short launches in RPBE start each run, seed its spins, and print the charges of r²SCAN+rVV10's orbitals, which they then hold still. Their energies and forces, of which VASP can warn, aren't used.", "search": "Paths were searched with the potential PET-MAD (PET-MAD-S 1.6, learned from r²SCAN without spin), with D3(BJ) added. From 6 choices of reacting atoms it relaxed 224 poses with the bonds half made, tried to climb from 32 of them to saddles, and drove the bonds from 20 other starts, and found 39 paths, repeats included. The choices were of these sorts: at an OH bonded to one Al, with that group's own hydrogen; at an OH bonded to one Al, with the proton of a neighbour, an OH bonded to one Al. A second learned potential made 162 further searches for saddles and relaxed 200 poses of the adsorbed gas. 5 of the lowest paths were then tried in DFT. The record gives one that runs downhill from the gas if there is one, and otherwise the lowest, preferring those without side reactions. Each saddle has a negative curvature in DFT, and was followed down on both sides. A lower path, or another reaction altogether, may exist. Any barrier between the gas and the path's start wasn't searched for in DFT.", "zero_point_terms": "They are harmonic, from the vibrations of 8 atoms at and around the reacting bonds, with all the others held. Each is for r²SCAN+rVV10's own states, and needn't suit a method whose value is between others. DFT's are from central differences of 0.03 Å, which soften the turning of an X–H, so that a free H₂'s or HF's reads up to about 200i cm⁻¹. "}, "known_errors": ["This sort of step missed our check against measurements. Against 4 measured apparent activation energies, of silanes with silica's OH and of water with Al–CH₃, with zero-point terms added, r²SCAN+rVV10 was off by 0.27 eV on average (31% of their mean size), and too low in 2. On the same structures the error was 0.26 eV (30%) in HSE06-D3(BJ), 0.28 eV (33%) in rev-vdW-DF2, 0.48 eV (56%) in RPBE. Of 5 differences over 0.3 eV between those cases, r²SCAN+rVV10 had the right sign in 3, and was off by 0.45 eV (55%) on average. One reference was measured in supercritical CO₂, and one is our slope through two measured rates. No barrier of a metal precursor, or on a nitride, was checked. As a rough test of energies, one molecule's ligand exchanges in r²SCAN+rVV10 released this share of a whole cycle's measured heat, which includes the film's condensation: 72% for Al₂O₃. These checks, and any counts of repeated searches, are from calculations in our DFT code, another code. On our DFT code's structures for 81 cases, VASP's barriers and energies differed from that code's by a mean 0.016 eV in r²SCAN+rVV10 (1.4% of their mean size), by 0.009 eV or less in HSE06-D3(BJ) and RPBE (under 1%), and by 0.031 eV in rev-vdW-DF2 (3%). In the 38 quickest of 64 cases that were repeated whole, r²SCAN+rVV10's values differed by a median 0.013 eV (1%). But three of those searches ended with another path or site, and had values up to fourfold, or 1.5 eV, apart.", "In 97 random steps of this kind, searched with one potential, a second search with twice the tries found a path more than 0.1 eV lower, or one with no barrier, in 16, where barriers averaged 0.9 eV. Three slower ones hadn't ended, and neither search can find a mechanism that wasn't among its routes.", "In our DFT code, a finer k-mesh moved barriers and reaction energies by under 0.01 eV on average (under 1%), and by 0.17 eV at most.", "Energies are electronic ones, extrapolated to no smearing, with no zero-point, thermal or entropy terms and no spin–orbit coupling. They hold for this slab and coverage, and the slab's size wasn't varied for this case."], "doubts": ["Some of these results are doubtful; see the notes after them."], "reacting_bonds": {"site_and_mechanism": "at an OH bonded to one Al, with that group's own hydrogen", "bonds_to_form": ["H116–Cl119", "Ti117–O114"], "bonds_to_break": ["O114–H116"], "bonds_free_to_break_or_stay": ["Ti117–Cl119"]}, "outcome": "One saddle was found on the path.", "values": [{"quantity": "barrier", "definition": "The energy of the saddle less that of the adsorbed complex. The path itself starts 0.18 eV above the latter, and no barrier between those two was calculated.", "eV": {"r²SCAN+rVV10": 0.75, "HSE06-D3(BJ)": 0.75, "rev-vdW-DF2": 0.63, "RPBE": 0.19}, "agreement": "The slab's 3 methods with dispersion span 0.12 eV, or 16% of r²SCAN+rVV10's value.", "zero_point_term_to_add_eV": {"r²SCAN+rVV10": -0.15}}, {"quantity": "saddle's energy from the gas", "definition": "The energy of the saddle less that of the reactants apart. It's negative where the saddle lies below the gas's level.", "eV": {"r²SCAN+rVV10": -0.43, "HSE06-D3(BJ)": -0.44, "rev-vdW-DF2": -0.34, "RPBE": 0.36}, "agreement": "The slab's 3 methods with dispersion agree on the sign, and span 0.10 eV, or 23% of r²SCAN+rVV10's value. RPBE, without dispersion, has the opposite sign to r²SCAN+rVV10.", "zero_point_term_to_add_eV": {"r²SCAN+rVV10": -0.1}}, {"quantity": "reverse barrier", "definition": "The energy of the saddle less that of the path's end.", "eV": {"r²SCAN+rVV10": 0.35, "HSE06-D3(BJ)": 0.43, "rev-vdW-DF2": 0.35, "RPBE": 0.45}, "agreement": "The slab's 3 methods with dispersion span 0.08 eV, or 23% of r²SCAN+rVV10's value.", "zero_point_term_to_add_eV": {"r²SCAN+rVV10": -0.05}}, {"quantity": "largest rise", "definition": "Each method's own largest rise from one state to a later one, between the reactants and the products, among the states that it calculated. In r²SCAN+rVV10 it's from the adsorbed complex to the saddle.", "eV": {"r²SCAN+rVV10": 0.75, "HSE06-D3(BJ)": 0.75, "rev-vdW-DF2": 0.63, "RPBE": 0.36}, "agreement": "The slab's 3 methods with dispersion span 0.12 eV, or 16% of r²SCAN+rVV10's value.", "zero_point_term_to_add_eV": {"r²SCAN+rVV10": -0.15}}, {"quantity": "adsorption energy", "definition": "The energy of the adsorbed complex less that of the reactants apart. It's negative where the gas binds, before it reacts. Only places near the reacting sites were searched.", "eV": {"r²SCAN+rVV10": -1.17, "HSE06-D3(BJ)": -1.19, "rev-vdW-DF2": -0.97, "RPBE": 0.16}, "agreement": "The slab's 3 methods with dispersion agree on the sign, and span 0.22 eV, or 19% of r²SCAN+rVV10's value. RPBE, without dispersion, has the opposite sign to r²SCAN+rVV10.", "zero_point_term_to_add_eV": {"r²SCAN+rVV10": 0.05}}, {"quantity": "reaction energy", "definition": "The energy of the products apart less that of the reactants apart. It's negative where the step releases energy. The surface after was relaxed from this path's end, and may not be in its lowest form.", "eV": {"r²SCAN+rVV10": -0.55, "HSE06-D3(BJ)": -0.68, "rev-vdW-DF2": -0.5, "RPBE": -0.24}, "agreement": "The slab's 3 methods with dispersion agree on the sign, and span 0.18 eV, or 33% of r²SCAN+rVV10's value. RPBE, without dispersion, has the same sign as r²SCAN+rVV10.", "zero_point_term_to_add_eV": {"r²SCAN+rVV10": -0.1}}, {"quantity": "reaction energy to the lowest product found", "definition": "The same equation's energy, to the lowest product of a separate search over sites and conformers, which a learned potential proposed and DFT relaxed. No path to that product was calculated. This case's series take this value. Its route or site, before it relaxed: at an OH on Al, with the proton of a neighbour, an OH bonded to one Al and one Si, with the protons on and beside the graft free to move. In it O97 is bonded to H115 and Si73; O103 is bonded to Si81 and Al110; O104 is bonded to H107 and Si82; H107 is bonded to O104; O111 is bonded to H113, Al110 and Ti117; H113 is bonded to O111; O114 is bonded to H116, Al110 and Ti117; H115 is bonded to O97; H116 is bonded to O114; Ti117 is bonded to O111, O114, Cl118, Cl121 and Cl120.", "eV": {"r²SCAN+rVV10": -0.66, "HSE06-D3(BJ)": -0.7, "rev-vdW-DF2": -0.54, "RPBE": -0.25}, "agreement": "The slab's 3 methods with dispersion agree on the sign, and span 0.16 eV, or 24% of r²SCAN+rVV10's value. RPBE, without dispersion, has the same sign as r²SCAN+rVV10."}, {"quantity": "reaction energy before anything leaves", "definition": "The energy of the path's end less that of the reactants apart.", "eV": {"r²SCAN+rVV10": -0.77, "HSE06-D3(BJ)": -0.87, "rev-vdW-DF2": -0.69, "RPBE": -0.09}, "agreement": "The slab's 3 methods with dispersion agree on the sign, and span 0.18 eV, or 23% of r²SCAN+rVV10's value. RPBE, without dispersion, has the same sign as r²SCAN+rVV10.", "zero_point_term_to_add_eV": {"r²SCAN+rVV10": -0.05}}, {"quantity": "desorption energy of what leaves", "definition": "The energy of the products apart less that of the path's end. It includes the surface's relaxation afterwards, and no barrier to it was searched for.", "eV": {"r²SCAN+rVV10": 0.22, "HSE06-D3(BJ)": 0.19, "rev-vdW-DF2": 0.19, "RPBE": -0.15}, "agreement": "The slab's 3 methods with dispersion agree on the sign, and span 0.03 eV, or 14% of r²SCAN+rVV10's value. RPBE, without dispersion, has the opposite sign to r²SCAN+rVV10.", "zero_point_term_to_add_eV": {"r²SCAN+rVV10": -0.05}}], "rate_constants": {"about": "log₁₀ of rates in s⁻¹ over one saddle at one site, by harmonic transition-state theory. Each takes its method's energies, and r²SCAN+rVV10's quantum vibrations of the atoms that the zero-point terms cover, with those under 50 cm⁻¹ raised to that. The spread is that of the methods with dispersion. It isn't the whole error, since tunnelling, other paths, anharmonic motion and the other atoms' entropy are left out. None is given where a barrier is too low for the theory, or from a molecule that the method binds by under 3kT. They haven't been checked against measurements, and aren't rates of growth or etching.", "tables": [{"of": "From the gas over the saddle. It's for a free site and an ideal gas at 1 Torr, and holds while adsorbed molecules mostly desorb again. None is given where they would mostly fill the site.", "rates": [{"celsius": 300, "log10_per_second": {"r²SCAN+rVV10": null, "HSE06-D3(BJ)": null, "rev-vdW-DF2": 4.2, "RPBE": -1.9}}, {"celsius": 400, "log10_per_second": {"r²SCAN+rVV10": 4.4, "HSE06-D3(BJ)": 4.5, "rev-vdW-DF2": 3.8, "RPBE": -1.5}, "spread_in_decades": 0.7}]}, {"of": "From the adsorbed complex over the saddle. The molecule can desorb instead, so this doesn't rank gases by how readily they react.", "rates": [{"celsius": 100, "log10_per_second": {"r²SCAN+rVV10": 5.1, "HSE06-D3(BJ)": 5.1, "rev-vdW-DF2": 6.7, "RPBE": null}, "spread_in_decades": 1.6}, {"celsius": 200, "log10_per_second": {"r²SCAN+rVV10": 6.9, "HSE06-D3(BJ)": 6.8, "rev-vdW-DF2": 8.1, "RPBE": null}, "spread_in_decades": 1.3}, {"celsius": 300, "log10_per_second": {"r²SCAN+rVV10": 8.0, "HSE06-D3(BJ)": 8.0, "rev-vdW-DF2": 9.1, "RPBE": null}, "spread_in_decades": 1.1}, {"celsius": 400, "log10_per_second": {"r²SCAN+rVV10": 8.8, "HSE06-D3(BJ)": 8.8, "rev-vdW-DF2": 9.7, "RPBE": null}, "spread_in_decades": 0.9}]}, {"of": "Backwards from the path's end over the saddle. The molecule can desorb instead, so this doesn't rank gases by how readily they react.", "rates": [{"celsius": 100, "log10_per_second": {"r²SCAN+rVV10": 7.9, "HSE06-D3(BJ)": 6.7, "rev-vdW-DF2": 7.8, "RPBE": null}, "spread_in_decades": 1.2}, {"celsius": 200, "log10_per_second": {"r²SCAN+rVV10": 8.7, "HSE06-D3(BJ)": 7.8, "rev-vdW-DF2": 8.7, "RPBE": null}, "spread_in_decades": 0.9}, {"celsius": 300, "log10_per_second": {"r²SCAN+rVV10": 9.2, "HSE06-D3(BJ)": null, "rev-vdW-DF2": null, "RPBE": null}}]}]}, "notes": ["In the search for the lowest product the protons around the graft could move. So its bridging O usually keeps an H, with a neighbouring group having lost one instead, and the graft can gain a further bond to the surface. The equation shows neither.", "HSE06-D3(BJ)'s exact exchange is on VASP's coarser grid (PRECFOCK = Fast). "], "states": {"about": "All of these are r²SCAN+rVV10's, unless a key names another method. An atom's number is its place in the cell, and a bonded neighbour is any atom within about 1.3 times the sum of the covalent radii, which at a saddle can be a mere contact. Energies count from the surface before the step, with any arriving gas far away. An imaginary wavenumber is from DFT's curvature along a direction that the optimiser's model gave, so its size is roughly a lower limit. Stiff vibrations are the harmonic ones above 1300 cm⁻¹, of the atoms around the reacting bonds alone. A slab's gap and edges are those of the whole thin slab at its k-points, surface states and underside included, so they aren't the material's own. Where a molecule has no bound empty level, its LUMO is a state of its box. The dipole is the whole cell's, and is positive where its positive end is on top. Bader's charges are from VASP's smooth valence density, in basins that critic2 found, and in tests lay up to 0.23 e from those of our DFT code (about 6% of Si's, and 10% of H's). ", "in_order": [{"state": "the surface before the step", "is": "a minimum", "lengths_Å": {"O114–H116": 0.96}, "stiff_vibrations_per_cm": [3888], "bonded_neighbours_Å": {"O114": "H116 0.96, Al110 1.72", "H116": "O114 0.96"}, "bader_charges_e": {"O114": -1.45, "H116": 0.63}, "gap_eV": {"r²SCAN+rVV10": 6.17, "HSE06-D3(BJ)": 7.22}, "band_edges_from_the_vacuum_eV": {"r²SCAN+rVV10": {"highest_filled": -7.56, "lowest_empty": -1.39}, "HSE06-D3(BJ)": {"highest_filled": -8.48, "lowest_empty": -1.26}}, "dipole_e_Å": 0.16}, {"state": "the arriving gas", "is": "a molecule of TiCl₄", "lengths_Å": {"Ti117–Cl119": 2.17}, "bonded_neighbours_Å": {"Ti117": "Cl121 2.17, Cl120 2.17, Cl118 2.17, Cl119 2.17", "Cl119": "Ti117 2.17"}, "bader_charges_e": {"Ti117": 2.01, "Cl119": -0.5}, "homo_lumo_gap_eV": {"r²SCAN+rVV10": 4.08, "HSE06-D3(BJ)": 5.12}}, {"state": "the adsorbed complex", "is": "a minimum off the path, the lowest that was found with the gas whole, which may lie at another site", "energy_eV": -1.17, "lengths_Å": {"Ti117–Cl119": 2.26, "Ti117–O114": 2.13, "Ti117–O97": 2.38}, "stiff_vibrations_per_cm": [3693], "bonded_neighbours_Å": {"O97": "H115 0.98, Si73 1.66, Ti117 2.38", "O114": "H116 0.97, Al110 1.78, Ti117 2.13", "Ti117": "O114 2.13, O97 2.38, Cl118 2.19, Cl120 2.22, Cl119 2.26, Cl121 2.38", "Cl119": "Ti117 2.26"}, "bader_charges_e": {"O97": -1.5, "O114": -1.45, "Ti117": 2.12, "Cl119": -0.55, "sum over the atoms from the gas": -0.04}, "gap_eV": {"r²SCAN+rVV10": 3.29, "HSE06-D3(BJ)": 4.34}, "dipole_e_Å": -0.45, "other_bonds_since_the_reactants": "O97–Ti117 formed"}, {"state": "the path's start", "is": "a minimum", "energy_eV": -0.99, "lengths_Å": {"H116–Cl119": 2.37, "Ti117–O114": 2.05, "O114–H116": 0.97, "Ti117–Cl119": 2.32}}, {"state": "the saddle", "is": "a saddle", "energy_eV": -0.43, "lengths_Å": {"H116–Cl119": 1.57, "Ti117–O114": 1.85, "O114–H116": 1.19, "Ti117–Cl119": 3.06}, "angles_deg": {"O114–H116–Cl119": 157, "Ti117–Cl119–H116": 47, "H116–O114–Ti117": 95, "Cl119–Ti117–O114": 61}, "imaginary_wavenumber_per_cm": 417, "stiff_vibrations_per_cm": [1301], "bonded_neighbours_Å": {"O114": "H116 1.19, Al110 1.78, Ti117 1.85", "H116": "O114 1.19, Cl119 1.57", "Ti117": "O114 1.85, Cl118 2.17, Cl120 2.18, Cl121 2.19", "Cl119": "H116 1.57"}, "bader_charges_e": {"O114": -1.33, "H116": 0.56, "Ti117": 2.08, "Cl119": -0.62}, "gap_eV": {"r²SCAN+rVV10": 3.14, "HSE06-D3(BJ)": 4.2}, "dipole_e_Å": -0.15}, {"state": "the path's end", "is": "a minimum", "energy_eV": -0.77, "lengths_Å": {"H116–Cl119": 1.3, "Ti117–O114": 1.74, "O114–H116": 1.91, "Ti117–Cl119": 4.02}, "stiff_vibrations_per_cm": [2694], "bonded_neighbours_Å": {"O114": "Ti117 1.74, Al110 1.77", "H116": "Cl119 1.30", "Ti117": "O114 1.74, Cl118 2.18, Cl121 2.20, Cl120 2.22", "Cl119": "H116 1.30"}, "bader_charges_e": {"O114": -1.25, "H116": 0.37, "Ti117": 2.07, "Cl119": -0.37}, "gap_eV": {"r²SCAN+rVV10": 3.78, "HSE06-D3(BJ)": 5.14}, "dipole_e_Å": -0.06}, {"state": "the surface after the step", "is": "a minimum", "lengths_Å": {"Ti117–O114": 1.72}, "bonded_neighbours_Å": {"O114": "Ti117 1.72, Al110 1.76", "Ti117": "O114 1.72, Cl121 2.19, Cl118 2.22, Cl120 2.23"}, "bader_charges_e": {"O114": -1.22, "Ti117": 2.08}, "gap_eV": {"r²SCAN+rVV10": 3.91, "HSE06-D3(BJ)": 5.26}, "band_edges_from_the_vacuum_eV": {"r²SCAN+rVV10": {"highest_filled": -8.14, "lowest_empty": -4.23}, "HSE06-D3(BJ)": {"highest_filled": -9.04, "lowest_empty": -3.78}}, "dipole_e_Å": -0.07}, {"state": "the leaving gas", "is": "a molecule of HCl", "lengths_Å": {"H116–Cl119": 1.28}, "stiff_vibrations_per_cm": [2975], "bonded_neighbours_Å": {"H116": "Cl119 1.28", "Cl119": "H116 1.28"}, "bader_charges_e": {"H116": 0.29, "Cl119": -0.29}, "homo_lumo_gap_eV": {"r²SCAN+rVV10": 7.79, "HSE06-D3(BJ)": 8.31}}]}, "structures": {"about": "Positions in Å of the reacting groups and the atoms that hold them, with the vacuum along +z. The slab is periodic in its plane, so two bonded atoms may be printed a cell apart. The minima and saddles are r²SCAN+rVV10's.", "the path's start": "Al110 2.89 11.68 14.91; O114 3.12 10.30 16.03; H116 2.71 9.48 15.73; Ti117 4.63 9.82 17.33; Cl118 5.08 9.24 19.39; Cl119 3.87 7.70 16.79; Cl120 6.47 9.87 16.13; Cl121 4.49 12.04 17.78", "the saddle": "Al110 2.90 11.63 14.87; O114 3.13 10.40 16.14; H116 2.90 9.25 15.94; Ti117 4.34 10.09 17.50; Cl118 3.61 9.14 19.31; Cl119 3.09 7.70 16.05; Cl120 6.24 9.34 16.74; Cl121 4.78 12.16 18.06", "the path's end": "Al110 2.91 11.71 14.92; O114 3.26 10.62 16.27; H116 2.56 8.87 15.97; Ti117 4.51 10.55 17.48; Cl118 4.03 9.06 19.00; Cl119 2.43 7.60 15.71; Cl120 6.35 10.06 16.35; Cl121 4.70 12.59 18.29"}, "notes_on_the_results": {"doubts": ["The prepared hydroxide is metastable. "]}, "run_times": ["search for the lowest product with the learned potential PET-MAD and D3(BJ), 4 runs (121 to 125 atoms): 518 to 963 s each on 16 vCPUs (AMD EPYC).", "first guesses at the step's saddles with the learned potential PET-MAD and D3(BJ), 4 runs (121 to 125 atoms): 434 to 756 s each on 16 vCPUs (AMD EPYC).", "relaxations with a learned potential, and not DFT, 5 runs (116 to 121 atoms): 15 to 61 s each on one shared H100.", "checks of the proposed structures with the learned potential PET-MAD and D3(BJ), 5 runs (121 to 125 atoms): 35 to 479 s each on 8 vCPUs (AMD EPYC, Intel Xeon).", "r²SCAN+rVV10 relaxation in VASP, with the learned potential PET-MAD choosing the steps (112 atoms): 765 s on 16 vCPUs (AMD EPYC).", "r²SCAN+rVV10 single point in VASP, after a rough start in RPBE, 28 runs (112 to 121 atoms): 222 to 1,051 s each on 32 vCPUs (AMD EPYC, Intel Xeon).", "r²SCAN+rVV10 relaxation of a molecule in VASP, with the learned potential PET-MAD choosing the steps, 4 runs (2 to 13 atoms): 92 to 1,055 s each on 8 vCPUs (AMD EPYC, Intel Xeon).", "r²SCAN+rVV10 single point of a molecule in VASP, after a rough start in RPBE, 4 runs (2 to 13 atoms): 86 to 210 s each on 8 vCPUs (AMD EPYC, Intel Xeon).", "r²SCAN+rVV10 relaxation in VASP, with the learned potential PET-MAD choosing the steps, 24 runs (116 to 121 atoms): 248 to 2,267 s each on 32 vCPUs (AMD EPYC, Intel Xeon).", "search for the step's paths with the learned potential PET-MAD and D3(BJ) (121 atoms): 6,762 s on 16 vCPUs (AMD EPYC).", "searches for saddles and their ends with a learned potential, and not DFT, 3 runs (121 atoms): 11 to 648 s each on one shared H100.", "turning groups about their bonds, with no energies: 4 s on 4 vCPUs (AMD EPYC).", "r²SCAN+rVV10 search for saddles and their ends in VASP, with the learned potential PET-MAD choosing the steps (121 atoms): 5,094 s on 32 vCPUs (AMD EPYC).", "relaxations with the learned potential PET-MAD and D3(BJ), 2 runs (119 atoms): 178 to 189 s each on 16 vCPUs (AMD EPYC).", "rev-vdW-DF2 single point in VASP, after a rough start in RPBE, 6 runs (116 to 121 atoms): 254 to 782 s each on 16 vCPUs (AMD EPYC, Intel Xeon).", "RPBE single point in VASP, after a rough start in RPBE, 6 runs (116 to 121 atoms): 193 to 506 s each on 16 vCPUs (AMD EPYC, Intel Xeon).", "HSE06-D3(BJ) single point in VASP, after a rough start in RPBE, 6 runs (116 to 121 atoms): 471 to 10,913 s each on 32 vCPUs (AMD EPYC, Intel Xeon).", "rev-vdW-DF2 single point of a molecule in VASP, after a rough start in RPBE, 2 runs (2 to 5 atoms): 49 to 841 s each on 8 vCPUs (AMD EPYC, Intel Xeon).", "RPBE single point of a molecule in VASP, after a rough start in RPBE, 2 runs (2 to 5 atoms): 24 to 155 s each on 8 vCPUs (AMD EPYC, Intel Xeon).", "HSE06-D3(BJ) single point of a molecule in VASP, after a rough start in RPBE, 2 runs (2 to 5 atoms): 19 to 67 s each on 8 vCPUs (AMD EPYC).", "r²SCAN+rVV10 force constants by finite differences in VASP, 5 runs (116 to 121 atoms): 2,093 to 7,909 s each on 32 vCPUs (AMD EPYC, Intel Xeon).", "r²SCAN+rVV10 force constants by finite differences in VASP, 2 runs (2 to 5 atoms): 184 to 1,065 s each on 8 vCPUs (AMD EPYC, Intel Xeon)."]}